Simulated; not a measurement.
{"formula": "Na5PaO5", "space_group": "C2/m", "property": "orbital make-up of the electronic states", "method": {"name": "r²SCAN, with Löwdin's projections of the states", "program": "our DFT code", "known_error": "In our tests on 61 crystals, our DFT code and VASP agreed within 0.05 eV on a centre and 1 point on a share nine times in ten, but another choice of orbitals often changes a share by 10 to 60% of itself, and typically moves a centre by 0.1 eV, or by 0.3 for an early metal's d and 0.7 for a metal's p."}, "notes": ["Our DFT code projects the states on free atoms' orbitals, made orthogonal by Löwdin's method, and our own script averages over energy, so counts and shares are approximate.", "A shell's centre is the mean energy of the middle 80% of its filled states, over all its element's atoms, and its marks are the means around their 10% and 90% points. Its count includes its share of the bonds, so a formally empty shell has one too.", "What a shell has below the lowest energy that is counted, as in the 2s bands of N, O and F, is left out, so its count can be short.", "Energies are from the valence-band top, and states are counted down to −12 eV. A shell may have gaps between its marks, so its centre is a mean and needn't be a level. Weight in a distant band can pull a mark far out, and the centre too.", "In reality the 5f states of Pa are much changed by spin–orbit coupling and by correlation, which are left out, so their figures are only a rough guide.", "The shares of the highest filled and the lowest empty state are means over any states that are degenerate with them. Those within 0.3 eV can differ, since a flatter band nearby can outweigh that state.", "The d shell of Pa is wide enough to take in part of the neighbours' states, so its weight in the filled states can be too high.", "The remaining notes are on the crystal's structure and ground state.", "Few compounds of Pa have been made, so a missing competing phase is likelier than usual.", "Where empty 5f levels set the gap, that in r²SCAN can be far narrower than a hybrid functional's, and we haven't tested it against measurement.", "With spin–orbit coupling a gap in r²SCAN is usually too narrow, so it needn't be nearer the real one than the gap without."], "caution": "Some of these results are doubtful; see the notes after them.", "structure": {"cell": {"a": 11.064, "b": 4.599, "c": 6.623, "beta": 108.7}, "sites": [["Na", "2a", 0, 0, 0], ["Na", "4i", 0.296, 0, 0.1643], ["Na", "4i", 0.3179, 0, 0.6441], ["Pa", "2c", 0, 0, 0.5], ["O", "2d", 0, 0.5, 0.5], ["O", "4i", 0.1395, 0, 0.3358], ["O", "4i", 0.1504, 0, 0.8059]], "relaxed_in": "r²SCAN", "starting_structure": "a calculated one from the Alexandria database"}, "values": {"filled_shells": {"Pa 6d": {"electrons_per_atom": 1.8, "centre_eV": -2.56, "lower_mark_eV": -3.0, "upper_mark_eV": -1.7}, "Pa 5f": {"electrons_per_atom": 1.5, "centre_eV": -1.27, "lower_mark_eV": -2.1, "upper_mark_eV": -0.3}, "O 2p": {"electrons_per_atom": 5.0, "centre_eV": -1.47, "lower_mark_eV": -2.7, "upper_mark_eV": -0.4}}, "shares_within_0.3_eV_of_the_valence_band_top_percent": {"O 2p": 84, "Pa 5f": 8, "the rest": 8}, "shares_within_0.3_eV_of_the_conduction_band_bottom_percent": {"O 2p": 5, "Pa 5f": 2, "the rest": 92}, "shares_of_the_highest_filled_state_percent": {"O 2p": 84, "Pa 5f": 8, "the rest": 8}, "shares_of_the_lowest_empty_state_percent": {"O 2p": 3, "Pa 6d": 1, "the rest": 96}}, "ground_state": {"method": "r²SCAN", "program": "our DFT code", "energy_above_hull_meV_per_atom": 0, "magnetic_order": "none"}, "notes_on_the_results": {"notes": ["The rest of the states lies in shells that aren't named, such as most elements' outer s, or in no orbital, as between the atoms. At the conduction-band bottom it is so large that the named shells are a poor description. Most metals' empty p shells aren't projected on, so their neighbours' counts and shares take in part of that weight."]}, "run_times": {"this_property": ["Our DFT code, r²SCAN single point with density of states (11 atoms, 144 k-points, 1,521-point k-mesh for the density of states): 13 s on 16 vCPUs (AMD EPYC)."]}}